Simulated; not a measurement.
{"formula": "C22H34Co2N2O20", "space_group": "P-1", "property": "effective masses", "method": {"name": "r²SCAN+rVV10 without spin–orbit coupling or phonons, as the bare bands' conductivity masses, averaged over each edge's carriers at 300 K", "program": "The DFT code and BoltzTraP2 26.3.1"}, "notes": ["A carrier's mass is the harmonic mean over directions.", "The distance to the next band is the least at one k-point, among the states within 0.1 eV of the edge.", "A density-of-states mass is that of one band with both spins which would hold as many carriers.", "The moments are held in their order, which a real crystal may have lost at 300 K. Another order, even of nearly the same energy, can halve or double a heavy mass.", "Values are capped at 50 mₑ. A heavier mass is only rough, and the interpolation's noise can make it far too light.", "Coordinates of k are in the reciprocal axes of the conventional cell.", "The remaining notes are on the crystal's structure and ground state.", "Without a U, the gap in r²SCAN+rVV10 of a compound with moments on an open d shell can be several times too narrow.", "r²SCAN+rVV10 can choose the wrong magnetic order, or give one to a crystal that really has none."], "caution": "Some of these results are doubtful; see the notes after them.", "structure": {"cell": {"a": 6.998, "b": 10.378, "c": 10.466, "alpha": 111.11, "beta": 102.1, "gamma": 89.98}, "sites": [["N", "2i", 0.0184, 0.1439, 0.5186], ["H", "2i", 0.0413, 0.7739, 0.506], ["H", "2i", 0.0893, 0.9916, 0.6898], ["H", "2i", 0.0864, 0.3338, 0.8249], ["H", "2i", 0.1343, 0.8269, 0.3207], ["H", "2i", 0.1559, 0.1791, 0.5886], ["H", "2i", 0.1573, 0.0761, 0.349], ["H", "2i", 0.1616, 0.2959, 0.3073], ["H", "2i", 0.2636, 0.9329, 0.493], ["H", "2i", 0.2649, 0.8332, 0.9059], ["H", "2i", 0.2675, 0.681, 0.6481], ["H", "2i", 0.2917, 0.334, 0.4647], ["H", "2i", 0.3188, 0.977, 0.899], ["H", "2i", 0.3245, 0.6509, 0.4972], ["H", "2i", 0.3291, 0.4446, 0.2653], ["H", "2i", 0.4107, 0.7252, 0.0619], ["H", "2i", 0.4278, 0.9748, 0.1335], ["H", "2i", 0.4378, 0.0901, 0.7691], ["Co", "1a", 0, 0, 0], ["Co", "1g", 0, 0.5, 0.5], ["C", "2i", 0.0493, 0.0341, 0.388], ["C", "2i", 0.1215, 0.9086, 0.4184], ["C", "2i", 0.1197, 0.2358, 0.0307], ["C", "2i", 0.1671, 0.4073, 0.9241], ["C", "2i", 0.1978, 0.3737, 0.0435], ["C", "2i", 0.2081, 0.5656, 0.7992], ["C", "2i", 0.2402, 0.5345, 0.9305], ["C", "2i", 0.3017, 0.4694, 0.1715], ["C", "2i", 0.347, 0.6285, 0.058], ["C", "2i", 0.3774, 0.5969, 0.1791], ["C", "2i", 0.4938, 0.3081, 0.6855], ["O", "2i", 0.0245, 0.1521, 0.913], ["O", "2i", 0.1078, 0.4756, 0.6884], ["O", "2i", 0.148, 0.1988, 0.1363], ["O", "2i", 0.163, 0.3419, 0.4078], ["O", "2i", 0.2155, 0.66, 0.5458], ["O", "2i", 0.2598, 0.9348, 0.9551], ["O", "2i", 0.2844, 0.679, 0.8056], ["O", "2i", 0.3889, 0.2104, 0.688], ["O", "2i", 0.4495, 0.0089, 0.7965], ["O", "2i", 0.4924, 0.3337, 0.5761]], "relaxed_in": "r²SCAN+rVV10", "starting_structure": "a measured one from the Crystallography Open Database"}, "values": {"electron_mass_mₑ": "over 50", "electron_masses_by_direction_mₑ": {"at 19° from a": "over 50", "at 19° from b": "over 50", "at 3° from the normal to the ab plane": "over 50"}, "electron_density_of_states_mass_mₑ": 11, "effective_density_of_conduction_states_at_300_K_per_cm3": 9.8e+20, "conduction_bottom_at": "zone-boundary point k = (0, 0.5, 0)", "distance_to_the_next_conduction_band_of_its_spin_eV": 0.1, "distance_to_the_conduction_bottom_of_the_other_spin_eV": 0.16, "hole_mass_mₑ": "over 50", "hole_masses_by_direction_mₑ": {"at 5° from c": "over 50", "at 7° from a": "over 50", "normal to the ac plane": "over 50"}, "hole_density_of_states_mass_mₑ": 12, "effective_density_of_valence_states_at_300_K_per_cm3": 1e+21, "valence_top_at": "zone-boundary point k = (0, 0.5, −0.5)", "distance_to_the_next_valence_band_of_its_spin_eV": 0.11, "distance_to_the_valence_top_of_the_other_spin_eV": 0.71}, "ground_state": {"method": "r²SCAN+rVV10", "program": "dft", "energy_above_hull_meV_per_atom": 109, "magnetic_order": "ferromagnetic", "kind_of_order_is_decided_in_this_method": false}, "notes_on_the_results": {"notes": ["The conduction band comes within 0.02 eV of its bottom at the zone-boundary point k = (0, 0.5, −0.5) too.", "Electrons, whose edge lies at the zone-boundary point k = (0, 0.5, 0): 230 mₑ at 19° from a, 370 at 19° from b and 1900 at 3° from the normal to the ab plane, with a harmonic mean of 400. Their band comes within 0.02 eV of that edge at the zone-boundary point k = (0, 0.5, −0.5), where the gap counts as direct. Their density-of-states mass, that of one band with both spins which would hold as many carriers as all their valleys do, is 11.5 mₑ. At the edge's own wavevector, the next band of its spin lies 0.17 eV higher. Among the states within 0.1 eV of the edge, that vertical distance falls to about 0.10 eV. The other spin's edge lies about 0.16 eV higher.", "Holes, whose edge lies at the zone-boundary point k = (0, 0.5, −0.5): 74 mₑ at 5° from c, 1000 at 7° from a and 37000 normal to the ac plane, with a harmonic mean of 210. Their density-of-states mass, that of one band with both spins which would hold as many carriers as all their valleys do, is 11.6 mₑ. At the edge's own wavevector, the next band of its spin lies 0.13 eV lower. Among the states within 0.1 eV of the edge, that vertical distance falls to about 0.11 eV. The other spin's edge lies about 0.71 eV lower.", "HSE06 puts the conduction bottom at zone-boundary point k = (0.5, 0, 0), so the electrons' masses may differ from these.", "HSE06 puts the valence top at zone-boundary point k = (0.5, 0.5, −0.5), so the holes' masses may differ from these.", "The gap of these bands, 1.69 eV, is well under HSE06's, 3.75, but HSE06 can overstate the gaps of such compounds, so either may be the nearer.", "The remaining notes are on the crystal's structure and ground state.", "The magnetic order is undecided, since the lowest states are too close to rank with confidence."], "on_the_method": {"known_error": "We have no test on magnets or on bands as narrow as its electrons' and holes', whose masses depend strongly on the functional, and whose real carriers often hop as small polarons."}}, "run_times": {"this_property": ["r²SCAN+rVV10 single point with band energies, 4 runs (80 atoms, 72 k-points, spin-polarised): from 2.0 min (bands at 42 k-points) to 4.2 min (bands at 320 k-points) on 16 vCPUs (AMD EPYC), summing to 12 min.", "BoltzTraP2, band interpolation and Boltzmann transport (80 atoms, 11 bands, 80 irreducible k-points): 3 s on 4 vCPUs (AMD EPYC).", "Together these used 3.3 vCPU-hours."]}}